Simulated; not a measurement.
{"formula": "La6As2PTe3", "space_group": "C2/m", "property": "orbital make-up of the electronic states", "method": {"name": "r²SCAN+rVV10, with Löwdin's projections of the states", "program": "our DFT code", "known_error": "In our tests on 61 crystals, our DFT code and VASP agreed within 0.05 eV on a centre and 1 point on a share nine times in ten, but another choice of orbitals often changes a share by 10 to 60% of itself, and typically moves a centre by 0.1 eV, or by 0.3 for an early metal's d and 0.7 for a metal's p."}, "notes": ["Our DFT code projects the states on free atoms' orbitals, made orthogonal by Löwdin's method, and our own script averages over energy, so counts and shares are approximate.", "A shell's centre is the mean energy of the middle 80% of its filled states, over all its element's atoms, and its marks are the means around their 10% and 90% points. Its count includes its share of the bonds, so a formally empty shell has one too.", "Energies are from the Fermi level, and states are counted down to −12 eV, or −17 for La 5d, As 4s, As 4p, P 3p, Te 5s and Te 5p. A shell may have gaps between its marks, so its centre is a mean and needn't be a level. Weight in a distant band can pull a mark far out, and the centre too.", "Densities of states are of both spins, and are converged to about 5%, except beside narrow peaks and in dips. Those at the Fermi level are averaged over about 0.1 eV, so beside a steep edge they take in its tail.", "The rest of the states lies in shells that aren't named, such as most elements' outer s, or in no orbital, as between the atoms. Most metals' empty p shells aren't projected on, so their neighbours' counts and shares take in part of that weight.", "The d shell of La is wide enough to take in part of the neighbours' states, so its weight in the filled states and at the Fermi level can be too high.", "The f shell of La is empty in the free atom, so its count is mixed in from other states, and its weight in the filled states and at the Fermi level depends much on the projection.", "These states are calculated without spin–orbit coupling, which would split Te 5p."], "values": {"filled_shells": {"La 5d": {"electrons_per_atom": 2.0, "centre_eV": null, "lower_mark_eV": null, "upper_mark_eV": -0.4}, "La 4f": {"electrons_per_atom": 0.2, "centre_eV": -2.27, "lower_mark_eV": -5.1, "upper_mark_eV": -0.2}, "As 4s": {"electrons_per_atom": 1.5, "centre_eV": -10.55, "lower_mark_eV": -10.6, "upper_mark_eV": -10.5}, "As 4p": {"electrons_per_atom": 3.8, "centre_eV": -2.57, "lower_mark_eV": -3.5, "upper_mark_eV": -2.2}, "P 3p": {"electrons_per_atom": 3.8, "centre_eV": -2.67, "lower_mark_eV": -3.5, "upper_mark_eV": -2.3}, "Te 5s": {"electrons_per_atom": 1.6, "centre_eV": -11.87, "lower_mark_eV": -12.0, "upper_mark_eV": -11.6}, "Te 5p": {"electrons_per_atom": 4.4, "centre_eV": -3.58, "lower_mark_eV": -4.4, "upper_mark_eV": -2.4}}, "states_at_the_fermi_level_per_eV_per_atom": 0.43, "mean_states_per_eV_per_atom_in_ranges_from_the_fermi_level": {"−1.5 to 0 eV": 0.17, "−0.3 to 0 eV": 0.41, "0 to 0.3 eV": 0.4, "0 to 1.5 eV": 0.82}, "shares_at_the_fermi_level_percent": {"La 5d": 77, "La 4f": 11, "Te 5p": 4, "As 4p": 2, "P 3p": 1, "the rest": 4}, "states_at_the_fermi_level_per_eV_per_atom_of_its_element": {"La 5d": 0.66, "La 4f": 0.094, "As 4s": 0.002, "As 4p": 0.063, "P 3p": 0.049, "Te 5s": 0.002, "Te 5p": 0.071}}, "structure": {"cell": {"a": 19.548, "b": 4.407, "c": 8.992, "beta": 105.02}, "sites": [["La", "4i", 0.1574, 0, 0.0943], ["La", "4i", 0.1722, 0, 0.5686], ["La", "4i", 0.4953, 0, 0.7716], ["As", "4i", 0.3336, 0, 0.667], ["P", "2a", 0, 0, 0], ["Te", "2c", 0, 0, 0.5], ["Te", "4i", 0.332, 0, 0.1667]], "relaxed_in": "r²SCAN+rVV10", "starting_structure": "a calculated one from the Alexandria database"}, "ground_state": {"method": "r²SCAN+rVV10", "program": "our DFT code", "energy_above_hull_meV_per_atom": 0, "magnetic_order": "none"}, "notes_on_the_results": {"notes": ["Part of La 5d lies far down, among the s bands, which pull its lower mark down to −8.3 eV, and can pull its centre too, which comes out at −2.96 eV, so neither is given as a value.", "Within 1.5 eV of the Fermi level the density of states, per eV and atom and averaged over about 0.1 eV, is highest (2.30) at the upper end of that range. Unaveraged, it is under 0.002, as in a gap or a very light band, from about −1.67 to −1.12 eV."]}, "run_times": {"this_property": ["Our DFT code, r²SCAN+rVV10 single point with density of states (12 atoms, 256 k-points, 1,800-point k-mesh for the density of states): 2.3 min on 16 vCPUs (AMD EPYC)."]}}